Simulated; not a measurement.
{"formula": "SrBeAsH", "space_group": "P3m1", "property": "band gap under pressure", "method": {"name": "r²SCAN, from cells of slightly less and more volume with the shape and atoms relaxed, at 0 K", "program": "dft", "known_error": "In our tests of r²SCAN on nine mostly stiff crystals without moments, the gap's dE/d ln V was on average 1.0 eV from the measured one and its dE/dP 7 meV per GPa, though a soft crystal's error per GPa can be many times that."}, "notes": ["The remaining notes are on the crystal's structure and ground state.", "The gap in r²SCAN is typically 20 to 30% too narrow, by our tests."], "caution": "Some of these results are doubtful; see the notes after them.", "values": {"gap_slope_with_pressure_meV_per_GPa": -20.1, "gap_slope_with_log_volume_eV": 1.24, "least_direct_gap_slope_with_log_volume_eV": -0.5, "hydrostatic_bulk_modulus_GPa": 61.7}, "structure": {"cell": {"a": 3.999, "c": 4.719}, "sites": [["Sr", "1a", 0, 0, 0], ["Be", "1b", "1/3", "2/3", 0.4327], ["As", "1c", "2/3", "1/3", 0.5339], ["H", "1b", "1/3", "2/3", 0.1236]], "relaxed_in": "r²SCAN", "starting_structure": "a calculated one from the Alexandria database"}, "ground_state": {"method": "r²SCAN", "program": "dft", "energy_above_hull_meV_per_atom": 0, "band_gap_eV": 1.88, "magnetic_order": "none"}, "notes_on_the_results": {"notes": ["With 2% less and more volume (steps of 0.02 in ln V), and the shape and atoms relaxed, the pressure changes by +1.28 and −1.19 GPa, which is a bulk modulus of 61.7 GPa. Each 1% of volume changes a by 0.28% and c by 0.44%.", "The r²SCAN gap changes by −25 meV when squeezed and by +25 meV when stretched, so dE/d ln V is 1.24 eV and dE/dP is −20.1 meV per GPa.", "The least direct gap changes by +11 meV when squeezed and by −10 meV when stretched, so its dE/d ln V is −0.50 eV and its dE/dP is 8.2 meV per GPa.", "A slope of under 1 eV in the volume is within the method's error, so even its sign is unsure."]}, "run_times": {"this_property": ["r²SCAN relaxation in a fixed cell, 5 runs (4 atoms, 800 k-points): from 8 s (1 step) to 21 s (4 steps) on 4 vCPUs (Intel Xeon), summing to 72 s.", "r²SCAN single point with band energies, 3 runs (4 atoms, 144 k-points, bands at 38 k-points): 6 s each on 4 vCPUs (Intel Xeon), summing to 18 s.", "Together these used 6.0 vCPU-minutes."]}}